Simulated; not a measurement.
{"formula": "CoNi2Cu", "space_group": "R-3m", "property": "relaxed structure and formation energy", "method": {"name": "r²SCAN", "program": "dft", "known_error": "On magnetic metals in our tests, it missed measured formation enthalpies by 0.08 eV per atom and volumes by 2% on average. Its competing phases and elements may have used any of our builds. Put on one zero, their energies agreed within 0.13 meV per atom in nine of ten, but about one magnetic run in fifty ended in another state."}, "notes": ["A learned potential took the relaxation's first steps, and DFT finished it. No distortion of lower symmetry was looked for, except any that an order of spins or orbitals brings, so the crystal may be unstable against one.", "The hull is built from a list of measured and predicted phases of these elements, in the same method. Most of those were relaxed by a learned potential and then loosely by DFT, which in a few left the potential's cell as it was.", "In our tests the cohesive energies of 22 transition metals missed by 0.4 eV per atom on average, and a compound carries its elements' errors in proportion.", "The states at the Fermi level are averaged over about 0.1 eV.", "The formation energy is relative to ferromagnetic fcc Co (lower in r²SCAN than its usual form), ferromagnetic fcc Ni and fcc Cu.", "Our list of phases has no other structure of this formula, so none was compared.", "r²SCAN puts the magnetic metals Cr, Fe and Co too low in energy beside many of their compounds, so one that has been made can seem unstable, most of all where that element is among its competing phases. In our tests, the formation energies of CoSb, Co₂P, Zr₂Co, HfCo₂, FeGe, FeSi and Cr₃Si lay about 0.1 to 0.2 eV per atom above measured ones, but those of Pt's alloys with Cr or Fe (CrPt₃, FePt, FePt₃ and Fe₃Pt) lay about as far below.", "r²SCAN can give a metal moments that are too large, or that the real one lacks, and can choose the wrong order."], "caution": "Some of these results are doubtful; see the notes after them.", "structure": {"cell": {"a": 2.47, "c": 24.481}, "sites": [["Co", "3a", 0, 0, 0], ["Ni", "6c", 0, 0, 0.2515], ["Cu", "3b", 0, 0, 0.5]], "relaxed_in": "r²SCAN", "before_relaxation": {"source": "a calculated one from the Alexandria database", "space_group": "R-3m", "cell": {"a": 2.499, "c": 24.603}, "sites": [["Co", "3a", 0, 0, 0], ["Ni", "6c", 0, 0, 0.2518], ["Cu", "3b", 0, 0, 0.5]]}}, "values": {"formation_energy_eV_per_atom": 0.026, "energy_above_hull_meV_per_atom": 38, "cohesive_energy_eV_per_atom": 4.46, "band_gap_eV": 0.0, "states_at_fermi_level_per_eV_per_atom": 0.83, "unenhanced_sommerfeld_coefficient_mJ_per_K2_per_mol_of_atoms": 1.94, "density_g_per_cm3": 9.24, "volume_Å3_per_atom": 10.78, "magnetic_order": "ferromagnetic", "kind_of_order_is_decided_in_this_method": false, "net_moment_μB_per_formula_unit": 3.19, "dimensions_of_bonding": 3, "is_polar": false, "nearest_neighbours_Å": {"Co–Ni": 2.46, "Cu–Cu": 2.47}, "neighbours": {"Co": "6 Ni at 2.46 Å and 6 Co at 2.47 Å [cuboctahedron]", "Ni": "3 Co at 2.46 Å, 6 Ni at 2.47 Å and 3 Cu at 2.52 Å [cuboctahedron]", "Cu": "6 Cu at 2.47 Å and 6 Ni at 2.52 Å [cuboctahedron]"}, "lowest_mixture_of_other_formulas": [{"formula": "CoNi", "space_group": "Pmma", "share_of_atoms": 0.429, "formation_energy_eV_per_atom": -0.024, "structure_is_from": "our own calculations"}, {"formula": "CoNi8", "space_group": "I4/mmm", "share_of_atoms": 0.321, "formation_energy_eV_per_atom": -0.007, "structure_is_from": "Alexandria"}, {"formula": "Cu", "share_of_atoms": 0.25}], "energy_above_that_mixture_meV_per_atom": 38}, "notes_on_the_results": {"notes": ["The relaxed crystal is itself among the listed phases, one from Alexandria.", "The magnetic order is undecided, since the lowest states are too close to rank with confidence."]}, "run_times": {"relaxation_and_ground_state": ["The learned potential PET-OMat, first guess at the structure, which DFT may not use (4 atoms): 7 s on 4 vCPUs (Intel Xeon).", "r²SCAN single point, 7 runs: from 6 s (4 atoms, 256 k-points, spin-polarised) to 21 s (8 atoms, 512 k-points, spin-polarised, light settings) on 4 vCPUs (AMD EPYC), summing to 85 s.", "r²SCAN single point, 8 runs (spin-polarised): from 15 s (8 atoms, 512 k-points, light settings) to 43 s (16 atoms, 500 k-points) on 16 vCPUs (AMD EPYC), summing to 3.2 min.", "r²SCAN relaxation (4 atoms, 1,024 k-points, spin-polarised, 6 steps): 21 s on 4 vCPUs (AMD EPYC).", "r²SCAN relaxation, 5 runs (spin-polarised): from 17 s (4 atoms, 5,488 k-points, 4 steps) to 58 s (16 atoms, 500 k-points, 6 steps) on 16 vCPUs (AMD EPYC), summing to 2.5 min.", "r²SCAN single point with band energies (4 atoms, 5,400 k-points, bands at 525 k-points, spin-polarised): 19 s on 16 vCPUs (AMD EPYC).", "Together these used 1.8 vCPU-hours."]}}